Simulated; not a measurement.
{"formula": "Cu2CdSiS4", "space_group": "Pmn2_1", "property": "point defect", "of": {"defect": "Cd on Cu's site"}, "method": {"name": "HSE06 supercell at one k-point, with the atoms held where r²SCAN left them after a search in PBEsol, and corrected for its size", "program": "VASP 6.6.1, with our DFT code for the band gap and the permittivities, and pydefect 0.10.1 for the correction", "known_error": "This sort of defect wasn't checked systematically, but donors' levels deeper than 0.1 eV were 0.3 eV from measured ones on average, and anion vacancies' 0.5 eV."}, "notes": ["Charges from +1 to −1 were calculated, in a supercell of 64 atoms whose images lie 11.8 Å apart. There, at one mean-value k-point, away from Γ, VASP relaxed ten defect structures with PBEsol, and then, with r²SCAN, the best at each charge that the defect held. A relaxation stops, often at its first step in the second functional, once it is predicted to gain under 4 meV more in the first or 8 meV in the second, and that gain is counted. One that runs out of steps may have up to 50 meV left. The size correction (after Kumagai and Oba) uses a static permittivity of 8.5 to 9.7 by axis.", "A DX centre isn't ruled out, since the search has missed that deep state of charge −1 in other such donors. Only the nearest neighbours are listed, so longer bonds may be left out.", "A shallow level's depth isn't the hybrid's own, since the model takes its mass and permittivity from the study in r²SCAN.", "The remaining notes are on the crystal's structure and ground state.", "r²SCAN puts Cu's and Ag's filled d levels too high, so such a compound's gap is typically 0.6 to 1.1 eV too narrow, and can close."], "caution": "Some of these results are doubtful; see the notes after them.", "values": {"host_band_gap_eV": 2.33, "stable_charges": [1, 0], "further_charges_may_be_stable": true, "transition_levels": [{"charges": "+1/0", "above_valence_band_eV": 2.3, "below_conduction_band_eV": 0.04, "kind": "shallow donor"}]}, "structure": {"cell": {"a": 7.611, "b": 6.44, "c": 6.239}, "sites": [["Cu", "4b", 0.2484, 0.1752, 0], ["Cd", "2a", 0, 0.3468, 0.4969], ["Si", "2a", 0, 0.6809, 0.9934], ["S", "2a", 0, 0.359, 0.9042], ["S", "2a", 0, 0.7086, 0.3361], ["S", "4b", 0.2238, 0.8405, 0.8653]], "relaxed_in": "r²SCAN", "starting_structure": "a calculated one from the Materials Project"}, "ground_state": {"method": "r²SCAN", "program": "our DFT code", "energy_above_hull_meV_per_atom": 0, "magnetic_order": "none"}, "notes_on_the_results": {"notes": ["VASP then ran HSE06 on three of the defect's structures and on the perfect cell, with the atoms held. Those are the states that were stable in r²SCAN or might become so, and the hybrid hasn't tested any other charge. The valence-band top is the perfect cell's highest level, moved by r²SCAN's step from its k-point to the true top, and the gap of 2.3 eV is HSE06's by our DFT code.", "As the Fermi level rises through the gap, the defect's charge goes from +1 to 0. (+1/0) is shallow: no deeper state of its electron was found, and a hydrogen-like model with a calculated band mass of 0.24 free-electron masses binds it by roughly 0.038 eV. No negative state was found to be stable in the gap (though the crossing (+1/−1) lies only 0.07 eV inside the conduction band).", "Counting from the valence-band top, the study from r²SCAN's energies, in the same gap, has (+1/0) shallow, about 0.038 eV from the conduction-band bottom by a hydrogen-like model.", "At a charge of +1, it has 4 S at 2.50 Å, where Cu had 4 S at 2.29 to 2.32 Å.", "In HSE06 some of the charge is in a band at a charge of 0, so that state is left out.", "These further numbers aren't settled. A state at a charge of 0 isn't counted, since some of the charge is in a band. If it is counted, then by HSE06's own states, at +1, 0 and −1, (+1/0) lies 0.31 eV inside the conduction band. The energy of so spread an electron depends on the cell. At its one k-point, the perfect crystal's lowest empty level lies 0.68 eV above the conduction-band bottom, and the electron gains up to 0.11 eV by exchange with itself."]}, "run_times": {"this_property": ["Our DFT code, r²SCAN single point (16 atoms, 36 k-points): 34 s on 4 vCPUs (Intel Xeon).", "Our DFT code, HSE06 single point with band energies (16 atoms, 54 k-points, bands at 1 k-point): 2.4 min on 16 vCPUs (Intel Xeon).", "Our DFT code, r²SCAN single point with band energies (16 atoms, 64 k-points, bands at 4 k-points): 17 s on 4 vCPUs (AMD EPYC).", "Our DFT code, r²SCAN DFPT Γ-point phonons, permittivity and Born charges with their ground state (16 atoms, 72 k-points, 72-point k-mesh for the density and further k-points of its own for the field's response): 86 s on 16 vCPUs (AMD EPYC).", "pydefect, finite-size charge corrections, 14 runs: 2 to 3 s each on 4 vCPUs (AMD EPYC), summing to 38 s.", "Its runs, timed or not, include those on the perfect crystal, and the semilocal search for the defect's structures."]}}